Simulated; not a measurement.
{"series": "A molecule breaks one of its bonds on a bare surface (the surface: bare Cu(111))", "what_changes": "the etchant", "about": "These values are gathered from the members' own records, and the series may have further members that aren't given here. A pair of members is compared in the methods that have both. The methods disagree on it if two put it in opposite orders, each by more than any stated margin, and it's otherwise too close to tell if one is within that margin. Signs are counted likewise. A percentage is null where the mean size is within the margin. Agreement between methods doesn't show that they're right.", "quantities": [{"quantity": "the barrier from the lowest earlier minimum on the surface to the saddle, in eV", "methods_and_checks": ["Plane-wave PAW DFT on slabs in the DFT code, with no zero-point terms. A learned potential proposed the structures, r²SCAN+rVV10 converged them, and any other method is a single point on those. This sort of step hasn't been checked against measurements. Where 17 saddles from the same search were set against experiments, mostly for small molecules on silicon and metals, r²SCAN+rVV10's energy from the gas was off by 0.38 eV on average (70% of their mean size), and too low in 16. In a related check of 14 measured bonds of H, O, Cl and I atoms to metals, r²SCAN+rVV10 overbound by a mean 12% (28% in the four with a halogen), where RPBE erred by 5%. RPBE has no dispersion term, so can put a state that dispersion binds, as it does a large adsorbed molecule, far too high. The methods' agreement is therefore also counted without it."], "members": [{"member": "CCl₄", "note": "Its path leads to CCl₃ (on 3 Cu) + Cl (on 3 Cu), in a form 0.68 eV above the lowest product found in r²SCAN+rVV10. The barrier to that one wasn't calculated.", "r²SCAN+rVV10": 0.06, "rev-vdW-DF2": 0.09, "RPBE": 0.17}, {"member": "CF₄", "r²SCAN+rVV10": 1.86, "rev-vdW-DF2": 1.82, "RPBE": 2.01}, {"member": "CHF₃", "r²SCAN+rVV10": 1.7, "rev-vdW-DF2": 1.73, "RPBE": 1.95}, {"member": "CH₃Cl", "r²SCAN+rVV10": 0.71, "rev-vdW-DF2": 0.76, "RPBE": 0.83}, {"member": "CH₃F", "r²SCAN+rVV10": 1.27, "rev-vdW-DF2": 1.33, "RPBE": 1.47}, {"member": "Cl₂", "note": "A path with no barrier was found."}, {"member": "HBr", "note": "Only a part of the step has a saddle."}, {"member": "HCl", "r²SCAN+rVV10": 0.14, "rev-vdW-DF2": 0.23, "RPBE": 0.41}, {"member": "HF", "r²SCAN+rVV10": 0.78, "rev-vdW-DF2": 0.88, "RPBE": 1.12}, {"member": "NF₃", "r²SCAN+rVV10": 0.18, "rev-vdW-DF2": 0.15, "RPBE": 0.27}, {"member": "SF₆", "note": "Its own record lists a doubt. Its path leads to F (on 2 Cu) + F (on 3 Cu) + SF₄ (on 1 Cu), in a form 1.24 eV above the lowest product found in r²SCAN+rVV10 (one with other fragments). The barrier to that one wasn't calculated.", "r²SCAN+rVV10": 0.5, "rev-vdW-DF2": 0.26, "RPBE": 0.57}, {"member": "XeF₂", "note": "A path with no barrier was found."}], "agreement": {"margin": 0.03, "all methods but RPBE": {"on_each_member's_sign": {"agree": 9, "disagree": 0}, "on_each_pair's_order": {"agree": 34, "disagree": 1, "too_close_to_tell": 1}}, "all methods": {"on_each_member's_sign": {"agree": 9, "disagree": 0}, "on_each_pair's_order": {"agree": 34, "disagree": 1, "too_close_to_tell": 1}}, "rev-vdW-DF2 against r²SCAN+rVV10": {"on_each_member's_sign": {"agree": 9, "disagree": 0}, "on_each_pair's_order": {"agree": 34, "disagree": 1, "too_close_to_tell": 1}, "mean_difference": 0.00556, "mean_absolute_difference_as_percent_of_the_mean_size": 9.3, "mean_absolute_difference_in_changes_between_members_as_percent_of_their_mean_size": 13.6}, "RPBE against r²SCAN+rVV10": {"on_each_member's_sign": {"agree": 9, "disagree": 0}, "on_each_pair's_order": {"agree": 35, "disagree": 1}, "mean_difference": 0.178, "mean_absolute_difference_as_percent_of_the_mean_size": 22.2, "mean_absolute_difference_in_changes_between_members_as_percent_of_their_mean_size": 13.8}}}, {"quantity": "the largest rise on the whole way from the reactants to the products, any desorption included, in eV", "methods_and_checks": ["Plane-wave PAW DFT on slabs in the DFT code, with no zero-point terms. A learned potential proposed the structures, r²SCAN+rVV10 converged them, and any other method is a single point on those. This sort of step hasn't been checked against measurements. Where 17 saddles from the same search were set against experiments, mostly for small molecules on silicon and metals, r²SCAN+rVV10's energy from the gas was off by 0.38 eV on average (70% of their mean size), and too low in 16. In a related check of 14 measured bonds of H, O, Cl and I atoms to metals, r²SCAN+rVV10 overbound by a mean 12% (28% in the four with a halogen), where RPBE erred by 5%. RPBE has no dispersion term, so can put a state that dispersion binds, as it does a large adsorbed molecule, far too high. The methods' agreement is therefore also counted without it."], "members": [{"member": "CCl₄", "note": "Its path leads to CCl₃ (on 3 Cu) + Cl (on 3 Cu), in a form 0.68 eV above the lowest product found in r²SCAN+rVV10. The barrier to that one wasn't calculated.", "r²SCAN+rVV10": 0.06, "rev-vdW-DF2": 0.09, "RPBE": 0.77}, {"member": "CF₄", "r²SCAN+rVV10": 1.86, "rev-vdW-DF2": 1.82, "RPBE": 2.14}, {"member": "CHF₃", "r²SCAN+rVV10": 1.7, "rev-vdW-DF2": 1.73, "RPBE": 2.1}, {"member": "CH₃Cl", "r²SCAN+rVV10": 0.71, "rev-vdW-DF2": 0.76, "RPBE": 1.09}, {"member": "CH₃F", "r²SCAN+rVV10": 1.27, "rev-vdW-DF2": 1.33, "RPBE": 1.68}, {"member": "Cl₂", "note": "No saddle was found.", "r²SCAN+rVV10": 0.0}, {"member": "HBr", "note": "Only a part of the step has a saddle."}, {"member": "HCl", "r²SCAN+rVV10": 0.14, "rev-vdW-DF2": 0.23, "RPBE": 0.53}, {"member": "HF", "r²SCAN+rVV10": 0.78, "rev-vdW-DF2": 0.88, "RPBE": 1.12}, {"member": "NF₃", "r²SCAN+rVV10": 0.18, "rev-vdW-DF2": 0.15, "RPBE": 0.44}, {"member": "SF₆", "note": "Its own record lists a doubt. Its path leads to F (on 2 Cu) + F (on 3 Cu) + SF₄ (on 1 Cu), in a form 1.24 eV above the lowest product found in r²SCAN+rVV10 (one with other fragments). The barrier to that one wasn't calculated.", "r²SCAN+rVV10": 0.5, "rev-vdW-DF2": 0.26, "RPBE": 0.74}, {"member": "XeF₂", "note": "No saddle was found.", "r²SCAN+rVV10": 0.0}], "agreement": {"margin": 0.03, "all methods but RPBE": {"on_each_member's_sign": {"agree": 9, "disagree": 0}, "on_each_pair's_order": {"agree": 34, "disagree": 1, "too_close_to_tell": 1}}, "all methods": {"on_each_member's_sign": {"agree": 9, "disagree": 0}, "on_each_pair's_order": {"agree": 30, "disagree": 3, "too_close_to_tell": 3}}, "rev-vdW-DF2 against r²SCAN+rVV10": {"on_each_member's_sign": {"agree": 9, "disagree": 0}, "on_each_pair's_order": {"agree": 34, "disagree": 1, "too_close_to_tell": 1}, "mean_difference": 0.00556, "mean_absolute_difference_as_percent_of_the_mean_size": 9.3, "mean_absolute_difference_in_changes_between_members_as_percent_of_their_mean_size": 13.6}, "RPBE against r²SCAN+rVV10": {"on_each_member's_sign": {"agree": 9, "disagree": 0}, "on_each_pair's_order": {"agree": 31, "disagree": 3, "too_close_to_tell": 2}, "mean_difference": 0.379, "mean_absolute_difference_as_percent_of_the_mean_size": 47.4, "mean_absolute_difference_in_changes_between_members_as_percent_of_their_mean_size": 18.3}}}, {"quantity": "the saddle's energy from the gas, in eV", "methods_and_checks": ["Plane-wave PAW DFT on slabs in the DFT code, with no zero-point terms. A learned potential proposed the structures, r²SCAN+rVV10 converged them, and any other method is a single point on those. This sort of step hasn't been checked against measurements. Where 17 saddles from the same search were set against experiments, mostly for small molecules on silicon and metals, r²SCAN+rVV10's energy from the gas was off by 0.38 eV on average (70% of their mean size), and too low in 16. In a related check of 14 measured bonds of H, O, Cl and I atoms to metals, r²SCAN+rVV10 overbound by a mean 12% (28% in the four with a halogen), where RPBE erred by 5%. RPBE has no dispersion term, so can put a state that dispersion binds, as it does a large adsorbed molecule, far too high. The methods' agreement is therefore also counted without it."], "members": [{"member": "CCl₄", "note": "Its path leads to CCl₃ (on 3 Cu) + Cl (on 3 Cu), in a form 0.68 eV above the lowest product found in r²SCAN+rVV10. The barrier to that one wasn't calculated.", "r²SCAN+rVV10": -0.5, "rev-vdW-DF2": -0.26, "RPBE": 0.77}, {"member": "CF₄", "r²SCAN+rVV10": 1.66, "rev-vdW-DF2": 1.7, "RPBE": 2.14}, {"member": "CHF₃", "r²SCAN+rVV10": 1.48, "rev-vdW-DF2": 1.6, "RPBE": 2.1}, {"member": "CH₃Cl", "r²SCAN+rVV10": 0.26, "rev-vdW-DF2": 0.46, "RPBE": 1.09}, {"member": "CH₃F", "r²SCAN+rVV10": 0.99, "rev-vdW-DF2": 1.17, "RPBE": 1.68}, {"member": "Cl₂", "note": "A path with no barrier was found."}, {"member": "HBr", "note": "Only a part of the step has a saddle."}, {"member": "HCl", "r²SCAN+rVV10": -0.1, "rev-vdW-DF2": 0.06, "RPBE": 0.53}, {"member": "HF", "r²SCAN+rVV10": 0.58, "rev-vdW-DF2": 0.74, "RPBE": 1.13}, {"member": "NF₃", "r²SCAN+rVV10": -0.04, "rev-vdW-DF2": 0.04, "RPBE": 0.44}, {"member": "SF₆", "note": "Its own record lists a doubt. Its path leads to F (on 2 Cu) + F (on 3 Cu) + SF₄ (on 1 Cu), in a form 1.24 eV above the lowest product found in r²SCAN+rVV10 (one with other fragments). The barrier to that one wasn't calculated.", "r²SCAN+rVV10": 0.23, "rev-vdW-DF2": 0.09, "RPBE": 0.74}, {"member": "XeF₂", "note": "A path with no barrier was found."}], "agreement": {"margin": 0.03, "all methods but RPBE": {"on_each_member's_sign": {"agree": 7, "disagree": 2}, "on_each_pair's_order": {"agree": 33, "disagree": 0, "too_close_to_tell": 3}}, "all methods": {"on_each_member's_sign": {"agree": 6, "disagree": 3}, "on_each_pair's_order": {"agree": 30, "disagree": 3, "too_close_to_tell": 3}}, "rev-vdW-DF2 against r²SCAN+rVV10": {"on_each_member's_sign": {"agree": 7, "disagree": 2}, "on_each_pair's_order": {"agree": 33, "disagree": 0, "too_close_to_tell": 3}, "mean_difference": 0.116, "mean_absolute_difference_as_percent_of_the_mean_size": 22.6, "mean_absolute_difference_in_changes_between_members_as_percent_of_their_mean_size": 14.2}, "RPBE against r²SCAN+rVV10": {"on_each_member's_sign": {"agree": 6, "disagree": 3}, "on_each_pair's_order": {"agree": 31, "disagree": 3, "too_close_to_tell": 2}, "mean_difference": 0.673, "mean_absolute_difference_as_percent_of_the_mean_size": 103.8, "mean_absolute_difference_in_changes_between_members_as_percent_of_their_mean_size": 29.4}}}, {"quantity": "the adsorption energy, in eV", "methods_and_checks": ["Plane-wave PAW DFT on slabs in the DFT code, with no zero-point terms. A learned potential proposed the structures, r²SCAN+rVV10 converged them, and any other method is a single point on those. This sort of step hasn't been checked against measurements. Where 17 saddles from the same search were set against experiments, mostly for small molecules on silicon and metals, r²SCAN+rVV10's energy from the gas was off by 0.38 eV on average (70% of their mean size), and too low in 16. In a related check of 14 measured bonds of H, O, Cl and I atoms to metals, r²SCAN+rVV10 overbound by a mean 12% (28% in the four with a halogen), where RPBE erred by 5%. RPBE has no dispersion term, so can put a state that dispersion binds, as it does a large adsorbed molecule, far too high. The methods' agreement is therefore also counted without it."], "members": [{"member": "CCl₄", "r²SCAN+rVV10": -0.56, "rev-vdW-DF2": -0.35, "RPBE": 0.6}, {"member": "CF₄", "r²SCAN+rVV10": -0.2, "rev-vdW-DF2": -0.12, "RPBE": 0.13}, {"member": "CHF₃", "r²SCAN+rVV10": -0.22, "rev-vdW-DF2": -0.13, "RPBE": 0.15}, {"member": "CH₃Cl", "r²SCAN+rVV10": -0.44, "rev-vdW-DF2": -0.3, "RPBE": 0.26}, {"member": "CH₃F", "r²SCAN+rVV10": -0.28, "rev-vdW-DF2": -0.16, "RPBE": 0.21}, {"member": "HBr", "note": "Its own record lists a doubt.", "r²SCAN+rVV10": -0.31, "rev-vdW-DF2": -0.21, "RPBE": 0.18}, {"member": "HCl", "r²SCAN+rVV10": -0.24, "rev-vdW-DF2": -0.17, "RPBE": 0.12}, {"member": "HF", "r²SCAN+rVV10": -0.2, "rev-vdW-DF2": -0.13, "RPBE": 0.01}, {"member": "NF₃", "r²SCAN+rVV10": -0.21, "rev-vdW-DF2": -0.11, "RPBE": 0.17}, {"member": "SF₆", "note": "Its own record lists a doubt.", "r²SCAN+rVV10": -0.27, "rev-vdW-DF2": -0.17, "RPBE": 0.18}], "agreement": {"margin": 0.03, "all methods but RPBE": {"on_each_member's_sign": {"agree": 10, "disagree": 0}, "on_each_pair's_order": {"agree": 31, "disagree": 0, "too_close_to_tell": 14}}, "all methods": {"on_each_member's_sign": {"agree": 0, "disagree": 9, "too_close_to_tell": 1}, "on_each_pair's_order": {"agree": 0, "disagree": 28, "too_close_to_tell": 17}}, "rev-vdW-DF2 against r²SCAN+rVV10": {"on_each_member's_sign": {"agree": 10, "disagree": 0}, "on_each_pair's_order": {"agree": 31, "disagree": 0, "too_close_to_tell": 14}, "mean_difference": 0.108, "mean_absolute_difference_as_percent_of_the_mean_size": 36.9, "mean_absolute_difference_in_changes_between_members_as_percent_of_their_mean_size": 35.2}, "RPBE against r²SCAN+rVV10": {"on_each_member's_sign": {"agree": 0, "disagree": 9, "too_close_to_tell": 1}, "on_each_pair's_order": {"agree": 0, "disagree": 28, "too_close_to_tell": 17}, "mean_difference": 0.494, "mean_absolute_difference_as_percent_of_the_mean_size": 168.6, "mean_absolute_difference_in_changes_between_members_as_percent_of_their_mean_size": 217.1}}}, {"quantity": "the reaction energy, in eV", "methods_and_checks": ["Plane-wave PAW DFT on slabs in the DFT code, with no zero-point terms. A learned potential proposed the structures, r²SCAN+rVV10 converged them, and any other method is a single point on those. This sort of step hasn't been checked against measurements. Where 17 saddles from the same search were set against experiments, mostly for small molecules on silicon and metals, r²SCAN+rVV10's energy from the gas was off by 0.38 eV on average (70% of their mean size), and too low in 16. In a related check of 14 measured bonds of H, O, Cl and I atoms to metals, r²SCAN+rVV10 overbound by a mean 12% (28% in the four with a halogen), where RPBE erred by 5%. RPBE has no dispersion term, so can put a state that dispersion binds, as it does a large adsorbed molecule, far too high. The methods' agreement is therefore also counted without it. A member's note names its product. In a plain one just one of the gas's bonds has parted, no halogen has taken the site of one of the surface's anions, and no two of those have bonded. A product that has reacted further can lie far lower, and so doesn't compare with plain ones."], "members": [{"member": "CCl₄", "note": "Its path ends as CCl₃ (on 3 Cu) + Cl (on 3 Cu), where the CCl₃ is held only through its Cl, with no bond from its C to the surface. It's to the lowest product found, which is at another bond or site than the path. The path's own is -1.88 eV in r²SCAN+rVV10. The lowest product found with no other bond of the gas parted is another form of CCl₃ (on 3 Cu) + Cl (on 3 Cu).", "r²SCAN+rVV10": -2.56, "rev-vdW-DF2": -1.88, "RPBE": -0.45}, {"member": "CF₄", "note": "Its path ends as CF₃ (on 1 Cu) + F (on 3 Cu).", "r²SCAN+rVV10": -0.16, "rev-vdW-DF2": 0.21, "RPBE": 1.01}, {"member": "CHF₃", "note": "Its path ends as CHF₂ (on 1 Cu) + F (on 3 Cu). It's to the lowest product found, which is at another bond or site than the path. The path's own is +0.05 eV in r²SCAN+rVV10. The lowest product found with no other bond of the gas parted is another form of CHF₂ (on 1 Cu) + F (on 3 Cu).", "r²SCAN+rVV10": -0.01, "rev-vdW-DF2": 0.38, "RPBE": 1.16}, {"member": "CH₃Cl", "note": "Its path ends as CH₃ (on 3 Cu) + Cl (on 3 Cu).", "r²SCAN+rVV10": -1.64, "rev-vdW-DF2": -1.1, "RPBE": -0.2}, {"member": "CH₃F", "note": "Its path ends as CH₃ (on 3 Cu) + F (on 3 Cu).", "r²SCAN+rVV10": -0.93, "rev-vdW-DF2": -0.41, "RPBE": 0.35}, {"member": "Cl₂", "note": "Its path ends as 2 Cl (each on 3 Cu).", "r²SCAN+rVV10": -4.6, "rev-vdW-DF2": -3.84, "RPBE": -2.94}, {"member": "HBr", "note": "Its own record lists a doubt. Its path ends as Br (on 3 Cu) + H (on 3 Cu).", "r²SCAN+rVV10": -1.99, "rev-vdW-DF2": -1.55, "RPBE": -0.92}, {"member": "HCl", "note": "Its path ends as Cl (on 3 Cu) + H (on 3 Cu).", "r²SCAN+rVV10": -1.65, "rev-vdW-DF2": -1.22, "RPBE": -0.61}, {"member": "HF", "note": "Its path ends as F (on 3 Cu) + H (on 3 Cu).", "r²SCAN+rVV10": -0.7, "rev-vdW-DF2": -0.27, "RPBE": 0.22}, {"member": "NF₃", "note": "Its path ends as F (on 3 Cu) + NF₂ (on 1 Cu). It's to the lowest product found, which is at another bond or site than the path. The path's own is -2.20 eV in r²SCAN+rVV10. The lowest product found with no other bond of the gas parted is F (on 3 Cu) + NF₂ (on 2 Cu).", "r²SCAN+rVV10": -2.57, "rev-vdW-DF2": -1.99, "RPBE": -1.07}, {"member": "SF₆", "note": "Its own record lists a doubt. The value isn't for a plain product, since three of the gas's bonds have parted. A separate search gave no usable product with just one of the gas's bonds parted. Its path ends as F (on 2 Cu) + F (on 3 Cu) + SF₄ (on 1 Cu), where S65–F67 is stretched by over a fifth, where the SF₄ is held only through its F, with no bond from its S to the surface. It's to the lowest product found, which has other fragments than the path's end. The path's own is -2.10 eV in r²SCAN+rVV10. The lowest product found in which three of the gas's bonds have parted is 3 F (each on 3 Cu) + SF₃ (on 3 Cu).", "r²SCAN+rVV10": -3.34, "rev-vdW-DF2": -2.74, "RPBE": -1.43}, {"member": "XeF₂", "note": "Its path ends as F (on 3 Cu) + XeF (on 2 Cu). It's to the lowest product found, which is at another bond or site than the path. The path's own is -2.24 eV in r²SCAN+rVV10. The lowest product found with no other bond of the gas parted is F (on 3 Cu) + XeF (on 3 Cu).", "r²SCAN+rVV10": -2.3, "rev-vdW-DF2": -1.79, "RPBE": -1.08}], "agreement": {"margin": 0.03, "all methods but RPBE": {"on_each_member's_sign": {"agree": 10, "disagree": 1, "too_close_to_tell": 1}, "on_each_pair's_order": {"agree": 64, "disagree": 0, "too_close_to_tell": 2}}, "all methods": {"on_each_member's_sign": {"agree": 8, "disagree": 3, "too_close_to_tell": 1}, "on_each_pair's_order": {"agree": 59, "disagree": 4, "too_close_to_tell": 3}}, "rev-vdW-DF2 against r²SCAN+rVV10": {"on_each_member's_sign": {"agree": 10, "disagree": 1, "too_close_to_tell": 1}, "on_each_pair's_order": {"agree": 64, "disagree": 0, "too_close_to_tell": 2}, "mean_difference": 0.521, "mean_absolute_difference_as_percent_of_the_mean_size": 27.8, "mean_absolute_difference_in_changes_between_members_as_percent_of_their_mean_size": 8.9}, "RPBE against r²SCAN+rVV10": {"on_each_member's_sign": {"agree": 8, "disagree": 3, "too_close_to_tell": 1}, "on_each_pair's_order": {"agree": 59, "disagree": 4, "too_close_to_tell": 3}, "mean_difference": 1.37, "mean_absolute_difference_as_percent_of_the_mean_size": 73.5, "mean_absolute_difference_in_changes_between_members_as_percent_of_their_mean_size": 26.9}}}]}